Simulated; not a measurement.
{"formula": "Ca4GeS5", "space_group": "I4", "property": "phonon spectrum", "method": {"name": "harmonic phonons by finite displacements in r²SCAN", "program": "The DFT code for the forces and phonopy 4.13 for the interpolation, with our own scripts for the force constants and sums", "known_error": "In our tests of r²SCAN on insulators without moments, the highest optical frequency at Γ, without any longitudinal shift, was typically 1.3% from the measured one (91 crystals) and the entropy at 298 K 1.2% (62), with nine in ten within about 6 and 4%, but one soft polar mode was 30% too low."}, "notes": ["The force constants are from frozen waves at 4 distinct wavevectors, on a superlattice that is at least 11 Å across.", "The LO–TO splitting is from Born charges and ε∞ found by perturbation theory with r²SCAN.", "The optical frequencies at Γ are without the shift of the longitudinal modes.", "The sums over the modes are given whether or not the crystal survives to each temperature, and leave out anharmonicity and thermal expansion.", "An instability between the calculated wavevectors could be missed, as could a weak one to a uniform strain.", "The Debye temperature is that of a Debye spectrum with the same mean frequency, and can lie far from the usual one, which rests on the sound waves.", "The dispersion's lines are in the reciprocal axes of the conventional cell, and run from Γ up to the wave that doubles the primitive cell. A point with * is interpolated, which is least sure for the lowest branches, and can make a real mode imaginary. At ζ = 0 the longitudinal modes have their shift for that direction.", "Wavevectors q are in the reciprocal axes of the conventional cell. After ≡ comes the shortest equivalent one.", "The remaining notes are on the crystal's structure and ground state.", "The gap in r²SCAN is typically 20 to 30% too narrow, by our tests."], "structure": {"cell": {"a": 8.962, "c": 5.683}, "sites": [["Ca", "8c", 0.1016, 0.3004, 0], ["Ge", "2a", 0, 0, 0.4717], ["S", "2a", 0, 0, 0.0505], ["S", "8c", 0.0996, 0.2984, 0.4984]], "relaxed_in": "r²SCAN", "starting_structure": "a calculated one from the Alexandria database"}, "values": {"has_imaginary_modes": false, "highest_frequency_cm-1": 342, "optical_frequencies_at_gamma_cm-1": [48, 48, 109, 142, 143, 143, 161, 164, 176, 176, 183, 188, 188, 189, 223, 226, 235, 236, 236, 241, 244, 244, 247, 254, 254, 257, 258], "highest_longitudinal_frequency_at_gamma_cm-1": 342, "frequencies_at_zone_boundary_cm-1": {"q = (1/2, 0, 1/2)": [37, 54, 103, 109, 118, 134, 142, 147, 152, 163, 171, 175, 182, 192, 197, 203, 204, 213, 220, 225, 232, 233, 240, 248, 256, 259, 267, 278, 291, 308], "q = (0, 0, 1) ≡ (1, 0, 0)": [41, 41, 87, 100, 100, 109, 118, 119, 123, 123, 131, 131, 175, 196, 206, 211, 211, 211, 230, 235, 235, 241, 244, 244, 247, 256, 261, 267, 267, 280], "q = (1/2, 1/2, 0)": [44, 71, 78, 87, 98, 109, 111, 124, 147, 154, 159, 159, 166, 173, 182, 200, 200, 203, 224, 232, 236, 237, 240, 245, 247, 256, 257, 260, 300, 308]}, "dispersion_cm-1": {"(ζ, 0, 0)": {"ζ = 0": [0, 0, 0, 48, 96, 109, 142, 143, 144, 161, 164, 176, 183, 184, 188, 189, 202, 223, 226, 235, 237, 239, 241, 244, 247, 252, 254, 257, 258, 336], "ζ = 1/2*": [44, 57, 67, 77, 98, 111, 120, 128, 135, 143, 158, 166, 171, 176, 183, 197, 205, 210, 231, 234, 237, 239, 243, 248, 250, 251, 257, 259, 271, 319], "ζ = 1": [41, 41, 87, 100, 100, 109, 118, 119, 123, 123, 131, 131, 175, 196, 206, 211, 211, 211, 230, 235, 235, 241, 244, 244, 247, 256, 261, 267, 267, 280]}, "(ζ, ζ, 0)": {"ζ = 0": [0, 0, 0, 48, 96, 109, 142, 143, 144, 161, 164, 176, 183, 184, 188, 189, 202, 223, 226, 235, 237, 239, 241, 244, 247, 252, 254, 257, 258, 336], "ζ = 1/4*": [39, 44, 63, 76, 99, 102, 122, 136, 145, 150, 155, 161, 171, 184, 197, 198, 208, 214, 219, 233, 237, 238, 242, 246, 250, 252, 255, 258, 272, 328], "ζ = 1/2": [44, 71, 78, 87, 98, 109, 111, 124, 147, 154, 159, 159, 166, 173, 182, 200, 200, 203, 224, 232, 236, 237, 240, 245, 247, 256, 257, 260, 300, 308]}, "(0, 0, ζ)": {"ζ = 0": [0, 0, 0, 48, 48, 111, 142, 143, 143, 163, 164, 176, 176, 184, 188, 188, 189, 223, 226, 237, 237, 240, 244, 244, 247, 254, 254, 254, 258, 342], "ζ = 1/2*": [17, 44, 82, 83, 109, 146, 147, 150, 154, 165, 176, 176, 177, 194, 200, 204, 209, 223, 224, 233, 235, 241, 244, 245, 246, 266, 270, 270, 276, 304], "ζ = 1": [41, 41, 87, 100, 100, 109, 118, 119, 123, 123, 131, 131, 175, 196, 206, 211, 211, 211, 230, 235, 235, 241, 244, 244, 247, 256, 261, 267, 267, 280]}}, "density_of_states": {"bin_width_cm-1": 20, "percent_of_modes": [0, 2, 4, 3, 3, 6, 7, 9, 9, 8, 9, 13, 15, 6, 3, 2, 1, 0]}, "mean_frequency_cm-1": 187, "mean_frequency_by_element_cm-1": {"Ca": 184, "Ge": 100, "S": 207}, "debye_temperature_of_the_mean_frequency_K": 359, "widest_gap_cm-1": 0, "zero_point_energy_meV_per_atom": 34.8, "vibrational_free_energy_meV_per_atom": {"50 K": 34, "100 K": 31, "200 K": 15, "298 K": -12, "600 K": -138, "1000 K": -363}, "vibrational_entropy_J_per_K_mol_atoms": {"50 K": 2.7, "100 K": 9.4, "200 K": 21.9, "298 K": 30.8, "600 K": 47.5, "1000 K": 60.1}, "isochoric_heat_capacity_J_per_K_mol_atoms": {"50 K": 5.4, "100 K": 14.2, "200 K": 21.2, "298 K": 23.1, "600 K": 24.5, "1000 K": 24.8}, "isochoric_specific_heat_at_298_K_J_per_g_K": 0.588, "mean_on_site_force_constant_N_per_m": {"Ca": 88, "Ge": 67, "S": 88}, "rms_displacement_along_one_axis_at_298_K_Å": {"Ca": 0.097, "Ge": 0.173, "S": 0.101}, "rms_displacement_along_one_axis_at_0_K_Å": {"Ca": 0.051, "Ge": 0.06, "S": 0.054}, "rms_displacement_by_axis_at_298_K_Å": {"Ca": {"c": 0.099, "perpendicular to c": 0.096}, "Ge": {"c": 0.095, "perpendicular to c": 0.201}, "S": {"c": 0.092, "perpendicular to c": 0.104}}}, "ground_state": {"method": "r²SCAN", "program": "dft", "energy_above_hull_meV_per_atom": 54, "magnetic_order": "none"}, "notes_on_the_results": {"notes": ["The zone's boundary is listed only where a wave doubles the cell. The softest mode there has 77% of its kinetic energy on Ge and 15% on S, and moves the atoms mostly perpendicular to c. Ge moves furthest.", "The spectrum has no gap wider than 6 cm⁻¹."]}, "run_times": {"this_property": ["r²SCAN single point, 17 runs (10 atoms, 128 k-points): 22 to 40 s each on 4 vCPUs (AMD EPYC), summing to 8.8 min.", "r²SCAN single point, 55 runs (20 atoms, 64 k-points): 10 to 25 s each on 16 vCPUs, summing to 15 min.", "r²SCAN DFPT permittivity and Born charges with their ground state (10 atoms, 81 k-points, 324-point k-mesh for the density and further k-points of its own for the field's response): 39 s on 16 vCPUs (AMD EPYC).", "phonopy, phonon spectrum and thermal properties from given force constants (10 atoms): 3 s on 4 vCPUs (Intel Xeon).", "phonopy, phonon density of states from given force constants (10 atoms): 2 s on 4 vCPUs (Intel Xeon).", "phonopy, phonon dispersion from given force constants (10 atoms): 1 s on 4 vCPUs (Intel Xeon).", "Together these used 4.7 vCPU-hours."]}}